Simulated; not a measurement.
{"formula": "Na2S5", "space_group": "Pnma", "property": "Seebeck coefficient against doping and temperature", "of": {"carriers": "electrons"}, "method": {"name": "Boltzmann equation at a constant relaxation time, on r²SCAN's bands with spin–orbit coupling", "program": "The DFT code and BoltzTraP2 26.3.1", "known_error": "In our only tests with gaps over 1 eV in r²SCAN, on three oxides and TiCoSb, whose gaps reach 2.2 eV, it fell short of all 14 measured coefficients, typically by a third. Our checks add no k-points between the lines that a note describes, so a value can occasionally be off by several times what they show, above all where many bands cross near an edge, as in a supercell."}, "notes": ["Each mass is that of one parabolic band with as many electrons and the same conductivity or Seebeck coefficient.", "The values without an axis are for grains of all orientations side by side.", "While one sign of carrier conducts, the coefficient depends on how the relaxation time changes with energy, and not on its length. The second set of values has scattering in proportion to the density of states, which in doped crystals missed measurements by more, nearly always falling short, and sometimes had the wrong sign.", "The highest power factor is sought among the dopings of 10¹⁷ to 10²¹ per cm³ that give the coefficient the carriers' own sign, and leave the Fermi level within 0.5 eV of the gap.", "Doping only moves the Fermi level in the static crystal's bands, which is crude at 10²¹ per cm³. Phonon drag and polarons are left out, and whether the crystal can be so doped or so heated isn't calculated.", "The remaining notes are on the crystal's structure and ground state.", "The gap in r²SCAN is typically 20 to 30% too narrow, by our tests."], "structure": {"cell": {"a": 7.689, "b": 14.558, "c": 5.806}, "sites": [["Na", "4a", 0, 0, 0], ["Na", "4c", 0.0542, 0.25, 0.2085], ["S", "4c", 0.3591, 0.25, 0.7252], ["S", "8d", 0.0424, 0.6342, 0.3877], ["S", "8d", 0.2031, 0.6027, 0.6617]], "relaxed_in": "r²SCAN", "starting_structure": "a measured one from the Crystallography Open Database"}, "values": {"net_doping_per_cm3": [1e+18, 1e+19, 1e+20, 1e+21], "seebeck_coefficient_microvolt_per_K": {"300 K": [-653, -456, -263, -101], "600 K": [-736, -538, -341, -150], "900 K": [-771, -572, -374, -176]}, "seebeck_coefficient_with_scattering_by_density_of_states_microvolt_per_K": {"300 K": [-590, -393, -202, -66], "600 K": [-690, -492, -297, -123], "900 K": [-740, -541, -344, -155]}, "seebeck_coefficient_by_axis_microvolt_per_K": {"a": {"300 K": [-700, -502, -307, -122], "600 K": [-766, -568, -369, -170], "900 K": [-793, -594, -396, -195]}, "b": {"300 K": [-635, -437, -244, -80], "600 K": [-713, -515, -317, -128], "900 K": [-747, -549, -351, -154]}, "c": {"300 K": [-654, -456, -265, -107], "600 K": [-742, -543, -346, -156], "900 K": [-776, -577, -379, -181]}}, "conductivity_over_relaxation_time_1e18_per_ohm_m_s": {"300 K": [0.015, 0.15, 1.5, 13], "600 K": [0.013, 0.13, 1.3, 11], "900 K": [0.011, 0.11, 1.1, 9.7]}, "conductivity_over_relaxation_time_by_axis_1e18_per_ohm_m_s": {"a": {"300 K": [0.0078, 0.078, 0.81, 9.7], "600 K": [0.0088, 0.088, 0.89, 9.0], "900 K": [0.0083, 0.083, 0.83, 8.1]}, "b": {"300 K": [0.021, 0.21, 2.0, 14], "600 K": [0.014, 0.14, 1.4, 11], "900 K": [0.011, 0.11, 1.1, 9.0]}, "c": {"300 K": [0.018, 0.18, 1.7, 16], "600 K": [0.015, 0.15, 1.5, 14], "900 K": [0.013, 0.13, 1.3, 12]}}, "undoped_seebeck_coefficient_microvolt_per_K": {"900 K": -171}, "undoped_seebeck_coefficient_with_scattering_by_density_of_states_microvolt_per_K": {"900 K": -153}, "undoped_seebeck_coefficient_by_axis_microvolt_per_K": {"a": {"900 K": -111}, "b": {"900 K": null}, "c": {"900 K": -403}}, "undoped_conductivity_over_relaxation_time_1e18_per_ohm_m_s": {"900 K": 4.8e-05}, "undoped_conductivity_over_relaxation_time_by_axis_1e18_per_ohm_m_s": {"a": {"900 K": 3.9e-05}, "b": {"900 K": 5.5e-05}, "c": {"900 K": 5e-05}}, "undoped_carriers_of_each_sign_per_cm3": {"900 K": 2500000000000000.0}, "fermi_level_above_the_conduction_band_bottom_eV": {"300 K": [-0.13, -0.07, -0.01, 0.09], "600 K": [-0.32, -0.2, -0.08, 0.06], "900 K": [-0.54, -0.36, -0.18, 0.02]}, "conductivity_mass_in_electron_masses": {"300 K": [1.8, 1.8, 1.9, 2.1], "600 K": [2.2, 2.2, 2.2, 2.5], "900 K": [2.6, 2.6, 2.6, 2.9]}, "seebeck_mass_in_electron_masses": {"300 K": [3.5, 3.5, 3.5, 3.6], "600 K": [3.3, 3.3, 3.3, 3.1], "900 K": [2.9, 2.8, 2.8, 2.6]}, "highest_power_factor_over_relaxation_time_1e10_W_per_m_K2_s": {"300 K": 15, "600 K": 26, "900 K": 30}, "doping_at_that_power_factor_per_cm3": {"300 K": 5e+20, "600 K": 7e+20, "900 K": 9e+20}, "seebeck_coefficient_at_that_power_factor_microvolt_per_K": {"300 K": -142, "600 K": -175, "900 K": -186}, "gap_of_these_bands_eV": 2.0}, "ground_state": {"method": "r²SCAN", "program": "dft", "energy_above_hull_meV_per_atom": 0, "magnetic_order": "none"}, "notes_on_the_results": {"notes": ["The bands have a gap of 2.00 eV, against a gap of 2.00 eV without spin–orbit coupling.", "The sums count the calculated bands' states within 1.2 eV of the band edges, with BoltzTraP2's limit on the Fermi function's argument (fd._FD_XMAX) set to 60. For the second set, our script finds the mean squared velocity at each energy in bins of 0.005 meV, on up to eight randomly shifted k-meshes.", "BoltzTraP2 interpolated the bands from 558 k-points that symmetry leaves distinct, and misses further points near the edges by about 2 meV. The crystal's lattice planes lie up to 14.6 Å apart, so each k-point near a band edge was put on a line of 16 across the zone, at right angles to those planes. As a check, the sums were repeated with lines of half as many, and with a Fourier series that is smoother from one line to the next, each time with other random shifts. That changes the given tables of Seebeck coefficients and conductivities by 4% or less, with a coefficient's size taken as at least 86 μV/K and at most 500. Any that it changes by over 5%, or doesn't give, is null, as is an axis's coefficient wherever its conductivity is. So is any mass or power factor that rests on one, or itself changes by over 10%, or whose best doping isn't settled.", "The undoped values hang on the gap, and the coefficient above all on the assumption that electrons and holes have the same relaxation time. At 900 K they hold only for a perfect crystal, since a real one's defects can outnumber so few carriers. At 300 and 600 K so few carriers cross the gap that they aren't given."]}, "run_times": {"this_property": ["r²SCAN+SOC single point with band energies, 3 runs (28 atoms, 18 k-points): from 31 s (bands at 18 k-points) to 2.8 min (bands at 89 k-points) on 16 vCPUs, summing to 4.2 min.", "r²SCAN+SOC single point with band energies, 3 runs (28 atoms, 18 k-points, bands at 151 k-points): 4.0 to 6.6 min each on 16 vCPUs (Intel Xeon), summing to 15 min.", "BoltzTraP2, band interpolation and Boltzmann transport, 3 runs (28 atoms, 18 bands): from 9 s (299 irreducible k-points) to 20 s (558 irreducible k-points) on 4 vCPUs (AMD EPYC), summing to 44 s.", "Together these used 5.1 vCPU-hours."]}}